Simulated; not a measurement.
{"formula": "Ca2CoNbO6", "space_group": "P2_1/c", "property": "orbital make-up of the electronic states", "method": {"name": "r²SCAN+U (U = 2.3 eV on Co), with Löwdin's projections of the states", "program": "our DFT code", "known_error": "In our tests on eleven compounds of Cr to Ni, VASP's U, which acts on other orbitals than our DFT code's, gave the d states 1 to 9 points more of the valence edge, in one made the lowest empty state another band's, and moved the d states' centre up by up to 0.4 eV and the anion's p down by up to 0.6 in the five where those were compared, while another choice of orbitals often changes a share by 10 to 60% of itself."}, "notes": ["Our DFT code projects the states on free atoms' orbitals, made orthogonal by Löwdin's method, and our own script averages over energy, so counts and shares are approximate.", "A shell's centre is the mean energy of the middle 80% of its filled states, over all its element's atoms, and its marks are the means around their 10% and 90% points. Its count includes its share of the bonds, so a formally empty shell has one too.", "What a shell has below the lowest energy that is counted, as in the 2s bands of N, O and F, is left out, so its count can be short.", "Energies are from the valence-band top, and states are counted down to −12 eV. A shell may have gaps between its marks, so its centre is a mean and needn't be a level. Weight in a distant band can pull a mark far out, and the centre too.", "The U lowers the filled states of the shell that it acts on and raises the empty ones, so these figures depend on its size.", "The shares of the highest filled and the lowest empty state are means over any states that are degenerate with them. Those within 0.3 eV can differ, since a flatter band nearby can outweigh that state.", "The rest of the states lies in shells that aren't named, such as most elements' outer s, or in no orbital, as between the atoms. Most metals' empty p shells aren't projected on, so their neighbours' counts and shares take in part of that weight.", "The empty d shell of Ca is projected on for the shares, and not for the counts.", "The d shell of Ca is wide enough to take in part of the neighbours' states, so its weight in the filled states can be too high.", "The remaining notes are on the crystal's structure and ground state.", "In a compound of low-spin Fe, Co or Ni without moments, the gap in r²SCAN+U can be too wide as well as too narrow."], "structure": {"cell": {"a": 5.351, "b": 5.419, "c": 9.276, "beta": 124.98}, "sites": [["Ca", "4e", 0.2398, 0.0404, 0.7484], ["Co", "2a", 0, 0, 0], ["Nb", "2d", 0.5, 0, 0.5], ["O", "4e", 0.1682, 0.2147, 0.4623], ["O", "4e", 0.2465, 0.7079, 0.461], ["O", "4e", 0.3198, 0.0164, 0.2459]], "relaxed_in": "r²SCAN+U (U = 2.3 eV on Co)", "starting_structure": "a calculated one from the Alexandria database"}, "values": {"filled_shells": {"Co 3d": {"electrons_per_atom": 7.1, "centre_eV": -2.13, "lower_mark_eV": -4.5, "upper_mark_eV": -0.2}, "Nb 4d": {"electrons_per_atom": 2.6, "centre_eV": -3.96, "lower_mark_eV": -5.2, "upper_mark_eV": -2.0}, "O 2p": {"electrons_per_atom": 5.1, "centre_eV": -2.5, "lower_mark_eV": -4.8, "upper_mark_eV": -0.6}}, "shares_within_0.3_eV_of_the_valence_band_top_percent": {"O 2p": 53, "Co 3d": 44, "Ca 3d": 2, "the rest": 1}, "shares_within_0.3_eV_of_the_conduction_band_bottom_percent": {"Co 3d": 61, "Nb 4d": 19, "O 2p": 12, "Ca 3d": 1, "the rest": 7}, "shares_of_the_highest_filled_state_percent": {"O 2p": 50, "Co 3d": 46, "Ca 3d": 2, "Nb 4d": 1, "the rest": 1}, "shares_of_the_lowest_empty_state_percent": {"Co 3d": 64, "Nb 4d": 20, "O 2p": 8, "Ca 3d": 1, "the rest": 8}}, "ground_state": {"method": "r²SCAN+U", "program": "our DFT code", "energy_above_hull_meV_per_atom": 20, "magnetic_order": "none"}, "run_times": {"this_property": ["Our DFT code, r²SCAN+U single point with density of states, 2 runs (20 atoms, 100 k-points, 880-point k-mesh for the density of states): 58 to 60 s each on 16 vCPUs (AMD EPYC).", "Of these, the runs added for the analysis of the shells (methods run: r²SCAN+U) used 15 vCPU-minutes.", "Of these, the runs added for the analysis of the band edges (methods run: r²SCAN+U) used 16 vCPU-minutes.", "A calculation may also rest on runs that weren't added for it."]}}